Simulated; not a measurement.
{"material": "amorphous SiO₂/largely crystalline HfO₂ with an oxide layer of 75% Zr and 25% Sn", "family": "dipole layers between amorphous silica and largely crystalline hafnia", "design": {"dopant": "Zr", "codopant": "Sn", "share": 25}, "added_cations_1e14_per_cm2": {"Sn": 1.81, "Zr": 5.44}, "method": "Learned potentials made this structure. NEP89 quenched the two films, and PET-MAD relaxed them, and then, with every mass set to 25 u, melted the middle of the stack at 5000 K, held it at 3200 K for 4.5 ps, cooled it to 1400 K in 9 ps and then to 100 K, and relaxed it. r²SCAN at 500 eV (PAW, Γ point, dipole correction) then relaxed it for up to 12 steps, towards 0.12 eV/Å. Atoms tagged 0 stayed where the potentials put them, and those tagged 2 moved as one body. The undoped stacks' and crystalline oxides' values were calculated beforehand in the DFT code, with the same PAW files. A threshold shift is the vacuum step of a blank, which is the same stack with a layer of HfO₂, less this stack's.", "check_against_measurements": "This method missed its check: for six elements, differences between mean shifts were 0.32 V off, where 0.25 was allowed and predicting no change gives 0.44. That supports a large change's direction, and not its size. The other quantities are unchecked. No measured shift was compared for Sn. No measured shift was compared for Zr.", "limits": "There is no silicon channel, gate metal or fixed charge, and the layer was put at the interface by hand. The potentials have no explicit long-range electrostatics. PET-MAD's energies favour large dipoles more than r²SCAN's do, so it probably exaggerates differences between layers. The slab's free faces can set its gap. The melt's height is fixed by an assumed volume for each oxide, which the added thickness mostly repeats.", "note": "This is one small glass. Its step scatters from glass to glass by 0.6 to 1.2 V, depending on the layer, so only the mean of many is a prediction. A state's shares are as the DFT code divides it among the atoms, and another division would give other shares.", "zero_of_the_shifts": "The blank only adds HfO₂ to HfO₂, which should shift nothing, yet its vacuum step lies 0.26 ± 0.05 V from that of the stack with no layer, for an unknown cause. So the zero of these shifts is unsure by about that much, and those from the blank were mostly more negative than the measured ones. This layer's mean shift is negative from the blank and positive from the stack with no layer, so the calculation doesn't show which way it moves a threshold.", "threshold_shift_of_all_cells_V": {"mean": -0.15, "standard_error": 0.069, "cells": 124, "mean_from_the_stack_with_no_layer": 0.107}, "r2SCAN": {"vacuum_step_hafnia_less_silica_eV": -1.305, "slab_gap_eV": 3.36, "highest_filled_state_shares": {"O": 0.94, "Si": 0.0, "Hf": 0.06, "Zr": 0.0, "Sn": 0.0}, "lowest_empty_state_shares": {"O": 0.57, "Si": 0.08, "Hf": 0.0, "Zr": 0.02, "Sn": 0.33}, "threshold_shift_V": 0.355, "largest_force_left_eV_per_angstrom": 0.133, "dopants": {"Sn": {"effective_coordination_number": 4.67, "oxygen_bond_angstrom": 1.997, "share_of_its_oxygens_on_Si": 1.0, "share_of_its_oxygens_on_Hf": 0.0}, "Zr": {"effective_coordination_number": 4.77, "oxygen_bond_angstrom": 2.045, "share_of_its_oxygens_on_Si": 0.25, "share_of_its_oxygens_on_Hf": 0.62}}, "Si_O_Si_bridges": 39, "oxygens_on_one_Si": 18, "O_O_bonds": 0}, "structure_from_the_learned_potentials": {"cell_angstrom": [10.5, 10.5, 29.0], "elements": "O O O O Si O O Si O O O Si O O Si O O Si O O O O O O O O O O Si O Si O Si O O Si O Si O O O O Si O Si O O Si O O Si Si Si O O Si O O O O O Si Si O Si Si O Si Si Si O O O O O O O O O O Hf Hf Hf Hf Hf O Hf O O Hf Hf O O O O O O O O Hf O O O Hf Hf O Hf O O Hf Hf O Hf O O Hf O O O O O O Hf O O Hf Hf Hf O O Hf Hf Hf O Hf O O O O O O O O O O O Zr O Sn Zr O Sn O Zr Zr O O O O O Zr O Zr O O O O O", "tags": "010000101011000010001100101101100111011101101010101010001111111000110110212121212221211122121222221122121221111222212111122112112111222211111221111111111111111111111111", "positions_angstrom": [[1.927, 1.31, 7.521], [7.432, 7.293, 9.427], [3.949, 4.829, 5.75], [0.362, 1.265, 5.4], [1.901, 1.433, 5.888], [4.692, 8.739, 5.266], [6.033, 6.821, 11.577], [2.369, 4.428, 5.88], [9.644, 2.971, 19.95], [0.579, 6.617, 7.324], [0.764, 6.705, 11.913], [7.4, 1.07, 16.58], [9.398, 4.539, 7.101], [5.057, 4.369, 7.951], [8.849, 8.543, 5.946], [2.846, 0.21, 5.374], [9.717, 0.261, 12.034], [0.757, 1.27, 8.638], [10.086, 7.746, 5.225], [2.122, 8.178, 5.745], [0.884, 2.563, 9.593], [9.486, 4.182, 16.336], [7.41, 8.107, 5.313], [7.438, 3.297, 8.326], [5.225, 2.663, 9.843], [5.612, 6.641, 6.56], [4.708, 8.261, 9.768], [3.392, 7.081, 11.816], [5.364, 5.053, 6.52], [2.064, 4.075, 13.451], [0.947, 3.0, 13.07], [6.166, 9.104, 7.384], [8.04, 3.655, 6.849], [0.135, 3.72, 11.866], [10.398, 4.877, 9.426], [8.604, 8.377, 9.093], [9.86, 1.13, 7.833], [10.268, 3.493, 10.32], [3.774, 0.829, 11.123], [8.887, 2.644, 10.334], [2.357, 2.89, 5.327], [8.194, 9.895, 9.454], [7.194, 6.242, 10.64], [6.804, 4.389, 6.039], [2.019, 7.503, 12.586], [1.598, 4.3, 7.336], [5.076, 8.998, 12.443], [5.981, 8.136, 6.076], [1.594, 1.594, 12.703], [1.528, 5.65, 5.125], [5.153, 1.133, 10.375], [9.491, 1.085, 6.246], [6.075, 3.774, 9.073], [8.904, 10.156, 5.794], [3.611, 9.394, 7.572], [0.962, 7.053, 5.807], [4.629, 0.318, 14.64], [9.853, 7.948, 10.059], [8.616, 6.076, 11.435], [1.011, 0.037, 9.679], [6.626, 4.846, 10.128], [9.311, 9.746, 13.269], [4.793, 7.834, 11.377], [8.875, 8.168, 7.52], [4.966, 9.235, 8.463], [0.256, 5.11, 7.839], [4.166, 3.359, 15.213], [9.193, 3.074, 15.231], [3.306, 9.262, 5.972], [9.783, 7.22, 11.515], [5.3, 0.192, 9.081], [8.444, 2.309, 6.026], [2.571, 6.666, 23.813], [1.809, 9.098, 12.446], [2.567, 1.416, 23.816], [6.516, 7.746, 15.085], [6.068, 9.106, 23.871], [9.558, 0.524, 20.266], [4.316, 1.456, 21.861], [9.577, 8.169, 19.795], [9.569, 5.294, 22.341], [4.319, 2.709, 23.445], [0.82, 7.958, 23.443], [9.587, 4.362, 18.409], [7.818, 7.959, 23.443], [7.508, 8.243, 17.894], [1.007, 6.984, 16.17], [2.618, 0.29, 20.147], [7.818, 1.458, 21.86], [0.819, 2.708, 23.444], [2.643, 4.418, 18.433], [2.569, 9.106, 23.875], [0.013, 2.661, 14.384], [0.82, 4.18, 22.055], [0.815, 1.457, 21.859], [2.569, 3.857, 23.873], [9.567, 6.663, 23.813], [7.816, 6.708, 21.858], [6.331, 2.24, 16.195], [2.623, 9.682, 18.431], [6.067, 6.665, 23.813], [9.569, 3.854, 23.866], [9.611, 7.054, 15.771], [2.571, 0.044, 22.346], [0.639, 7.032, 19.85], [6.068, 1.416, 23.816], [6.068, 5.295, 22.342], [7.844, 3.292, 18.316], [2.608, 2.864, 19.925], [7.88, 7.13, 19.77], [0.771, 1.756, 19.744], [7.818, 9.431, 22.055], [6.069, 0.045, 22.345], [9.569, 9.103, 23.866], [6.069, 3.856, 23.87], [7.943, 1.811, 19.822], [4.316, 6.706, 21.856], [2.378, 5.388, 16.352], [2.372, 8.118, 19.646], [7.963, 3.448, 14.269], [4.375, 5.707, 18.298], [4.318, 4.179, 22.056], [4.318, 7.957, 23.443], [6.61, 10.2, 16.234], [5.071, 5.342, 13.897], [7.819, 2.709, 23.444], [6.087, 9.598, 18.452], [6.103, 4.41, 18.51], [4.319, 9.429, 22.056], [2.513, 5.588, 20.124], [3.231, 5.113, 14.534], [4.318, 7.054, 19.714], [9.57, 0.044, 22.343], [0.822, 9.431, 22.057], [2.569, 5.294, 22.343], [7.818, 4.181, 22.054], [6.016, 0.294, 20.143], [6.449, 5.154, 16.437], [6.036, 2.885, 19.952], [9.613, 5.581, 20.203], [4.307, 3.208, 18.032], [9.569, 1.412, 23.816], [0.818, 6.705, 21.859], [0.89, 0.448, 18.153], [6.46, 0.964, 11.35], [2.22, 1.173, 15.873], [6.026, 9.447, 14.167], [4.276, 0.53, 17.986], [8.308, 0.829, 10.768], [0.56, 0.326, 16.118], [7.966, 5.805, 18.25], [1.944, 0.238, 11.4], [0.607, 6.136, 18.03], [4.336, 1.806, 19.732], [6.13, 4.026, 14.896], [6.112, 5.601, 20.173], [0.894, 3.354, 18.197], [2.093, 6.973, 14.181], [10.304, 9.901, 14.532], [8.914, 1.529, 16.004], [7.711, 6.914, 16.392], [1.48, 8.869, 16.761], [4.21, 1.526, 16.054], [6.089, 8.151, 19.968], [7.795, 10.151, 13.645], [4.348, 8.537, 18.178], [7.61, 0.688, 18.154], [9.309, 8.235, 12.687]]}, "structure_after_r2SCAN": {"cell_angstrom": [10.5, 10.5, 29.0], "elements": "O O O O Si O O Si O O O Si O O Si O O Si O O O O O O O O O O Si O Si O Si O O Si O Si O O O O Si O Si O O Si O O Si Si Si O O Si O O O O O Si Si O Si Si O Si Si Si O O O O O O O O O O Hf Hf Hf Hf Hf O Hf O O Hf Hf O O O O O O O O Hf O O O Hf Hf O Hf O O Hf Hf O Hf O O Hf O O O O O O Hf O O Hf Hf Hf O O Hf Hf Hf O Hf O O O O O O O O O O O Zr O Sn Zr O Sn O Zr Zr O O O O O Zr O Zr O O O O O", "tags": "010000101011000010001100101101100111011101101010101010001111111000110110212121212221211122121222221122121221111222212111122112112111222211111221111111111111111111111111", "positions_angstrom": [[1.927, 1.31, 7.521], [7.431, 7.332, 9.394], [3.949, 4.829, 5.75], [0.362, 1.265, 5.4], [1.901, 1.433, 5.888], [4.692, 8.739, 5.266], [6.021, 6.879, 11.528], [2.369, 4.428, 5.88], [9.764, 3.687, 19.71], [0.579, 6.617, 7.324], [0.785, 6.827, 11.832], [7.538, 1.68, 16.306], [9.398, 4.539, 7.101], [5.057, 4.369, 7.951], [8.849, 8.543, 5.946], [2.846, 0.21, 5.374], [10.113, 0.363, 11.772], [0.757, 1.27, 8.638], [10.086, 7.746, 5.225], [2.122, 8.178, 5.745], [0.825, 2.508, 9.68], [9.708, 4.818, 16.104], [7.41, 8.107, 5.313], [7.438, 3.297, 8.326], [5.251, 2.69, 9.845], [5.612, 6.641, 6.56], [4.701, 8.221, 9.704], [3.384, 7.199, 11.777], [5.364, 5.053, 6.52], [2.202, 4.43, 13.233], [1.123, 3.286, 12.988], [6.166, 9.104, 7.384], [8.04, 3.655, 6.849], [0.133, 3.84, 11.846], [10.369, 4.848, 9.411], [8.581, 8.447, 9.084], [9.86, 1.13, 7.833], [10.204, 3.498, 10.34], [3.653, 0.914, 11.01], [8.819, 2.652, 10.445], [2.357, 2.89, 5.327], [8.147, 9.938, 9.553], [7.198, 6.304, 10.617], [6.804, 4.389, 6.039], [2.002, 7.708, 12.46], [1.598, 4.3, 7.336], [5.106, 9.14, 12.274], [5.981, 8.136, 6.076], [1.742, 1.843, 12.723], [1.528, 5.65, 5.125], [5.075, 1.164, 10.358], [9.491, 1.085, 6.246], [6.091, 3.802, 9.076], [8.904, 10.156, 5.794], [3.611, 9.394, 7.572], [0.962, 7.053, 5.807], [4.754, 0.799, 14.228], [9.848, 8.018, 10.015], [8.601, 6.221, 11.468], [1.104, -0.0, 9.568], [6.664, 4.878, 10.13], [9.598, 9.97, 13.067], [4.796, 7.897, 11.316], [8.875, 8.168, 7.52], [4.966, 9.235, 8.463], [0.256, 5.11, 7.839], [4.338, 3.83, 14.947], [9.38, 3.659, 15.072], [3.306, 9.262, 5.972], [9.797, 7.337, 11.481], [5.308, 0.182, 9.105], [8.444, 2.309, 6.026], [2.698, 7.446, 23.546], [1.793, 9.284, 12.343], [2.694, 2.197, 23.549], [6.754, 8.39, 14.695], [6.196, 9.886, 23.604], [9.681, 1.246, 19.98], [4.443, 2.236, 21.594], [9.694, 8.889, 19.454], [9.697, 6.075, 22.074], [4.446, 3.49, 23.179], [0.947, 8.738, 23.176], [9.731, 5.052, 18.18], [7.945, 8.739, 23.176], [7.552, 8.907, 17.611], [1.133, 7.569, 15.979], [2.738, 1.031, 19.838], [7.945, 2.239, 21.594], [0.946, 3.488, 23.177], [2.793, 5.104, 18.21], [2.697, 9.887, 23.608], [0.248, 3.041, 14.385], [0.948, 4.96, 21.788], [0.942, 2.238, 21.592], [2.697, 4.638, 23.606], [9.695, 7.443, 23.546], [7.943, 7.489, 21.592], [6.473, 2.855, 15.935], [2.741, 10.389, 18.132], [6.194, 7.446, 23.546], [9.696, 4.634, 23.6], [9.738, 7.662, 15.61], [2.699, 0.825, 22.08], [0.759, 7.77, 19.584], [6.196, 2.197, 23.549], [6.196, 6.075, 22.075], [7.985, 3.962, 18.04], [2.754, 3.588, 19.695], [8.002, 7.841, 19.496], [0.904, 2.466, 19.464], [7.946, 10.212, 21.788], [6.196, 0.826, 22.079], [9.697, 9.883, 23.6], [6.197, 4.637, 23.603], [8.065, 2.504, 19.541], [4.444, 7.487, 21.589], [2.518, 5.902, 16.192], [2.477, 8.863, 19.375], [8.175, 4.029, 14.079], [4.526, 6.418, 18.039], [4.446, 4.96, 21.789], [4.446, 8.737, 23.176], [6.835, 10.849, 15.762], [5.12, 5.954, 13.837], [7.947, 3.49, 23.177], [6.175, 10.269, 18.257], [6.242, 5.105, 18.271], [4.446, 10.21, 21.79], [2.67, 6.342, 19.873], [3.3, 5.526, 14.38], [4.421, 7.76, 19.451], [9.698, 0.825, 22.077], [0.95, 10.211, 21.79], [2.697, 6.075, 22.076], [7.946, 4.962, 21.787], [6.134, 1.036, 19.902], [6.629, 5.764, 16.179], [6.186, 3.618, 19.718], [9.731, 6.326, 19.953], [4.471, 3.918, 17.815], [9.696, 2.193, 23.549], [0.945, 7.486, 21.592], [0.975, 1.137, 17.851], [6.33, 0.992, 11.419], [2.468, 1.611, 15.686], [6.176, 10.009, 13.717], [4.466, 1.194, 17.712], [8.249, 0.833, 10.941], [0.693, 0.966, 15.845], [8.114, 6.489, 17.996], [1.78, 0.47, 11.344], [0.762, 6.754, 17.827], [4.479, 2.53, 19.458], [6.288, 4.615, 14.662], [6.253, 6.348, 19.907], [1.034, 4.018, 17.981], [2.076, 7.312, 14.068], [10.341, 10.295, 14.437], [9.061, 2.15, 15.844], [7.823, 7.569, 16.13], [1.605, 9.456, 16.547], [4.446, 1.977, 15.704], [6.204, 8.889, 19.748], [8.062, 10.582, 13.0], [4.457, 9.216, 17.917], [7.644, 1.324, 17.885], [9.439, 8.416, 12.657]]}, "run_times": ["melt and quench of 2 cells with the learned potential PET-MAD, 64 runs (168 atoms): 4,384 to 7,392 s each on 4 vCPUs (AMD EPYC).", "r²SCAN relaxation, 128 runs (168 atoms): 112 to 1,447 s each on 16 vCPUs (AMD EPYC, Intel Xeon).", "HSE06 single point, 4 runs (168 atoms): 461 to 690 s each on 16 vCPUs (AMD EPYC, Intel Xeon)."]}